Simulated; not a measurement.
{"formula": "SnTe", "space_group": "Pm-3m", "property": "shifts of the vibrations at Γ with pressure", "method": {"name": "harmonic modes at Γ, from force constants by displacements in r²SCAN+rVV10, in cells with 2% less and more volume, with the shape and atoms relaxed", "program": "The DFT code, with our own scripts for the modes and their slopes", "known_error": "In our only test on a metal, Sb, the slope was nearly twice the measured one, while in 14 insulators without moments, half of 62 measured slopes, all under 10 cm⁻¹ per GPa, were met within 0.4."}, "notes": ["A line whose frequency is imaginary or zero is given no shift.", "A negative frequency is an imaginary one.", "The k-points can move a metal's low modes far: in our tests a denser mesh raised one by half in one metal, and made a large imaginary one real in another.", "Wavevectors q are in the reciprocal axes of the conventional cell.", "The values leave out spin–orbit coupling.", "The remaining notes are on the crystal's structure and ground state.", "A real form can lie above another if it is made at high pressure or temperature. DFT can also misrank two forms, as r²SCAN puts rutile above anatase, and hcp Co above bcc."], "caution": "Some of these results are doubtful; see the notes after them.", "values": {"highest_mode_slope_cm-1_per_GPa": null, "highest_mode_gruneisen_parameter": null, "least_gruneisen_parameter_of_modes_from_50_cm-1": null, "modes": [{"frequency_cm-1": -62, "symmetry": "T1u", "allowed_in": "infrared", "gruneisen_parameter": null, "slope_cm-1_per_GPa": null, "kinetic_energy_and_motion": "Sn 52%, Te 48%"}], "bulk_modulus_GPa": 46}, "measured": ["Measured on SnTe (cubic, Fm-3m): bulk modulus 44.7 GPa (single crystal, 150 K, from single-crystal elastic constants).", "Measured on SnTe (Fm-3m): bulk modulus 37.8 GPa (isotropic average of measured elastic constants).", "Measured on SnTe (cubic, Fm-3m): bulk modulus 43.5 GPa (300 K)."], "structure": {"cell": {"a": 3.855}, "sites": [["Sn", "1a", 0, 0, 0], ["Te", "1b", 0.5, 0.5, 0.5]], "relaxed_in": "r²SCAN+rVV10", "starting_structure": "a calculated one from the Materials Project"}, "ground_state": {"method": "r²SCAN+rVV10", "program": "dft", "energy_above_hull_meV_per_atom": 286, "magnetic_order": "none"}, "notes_on_the_results": {"notes": ["If it's really a metal, free electrons largely hide the infrared lines.", "An imaginary frequency means that in r²SCAN+rVV10 the crystal would distort along that vibration. Moving the atoms along the vibration at 62i cm⁻¹ would lower the space group to P4mm, R3m or Amm2, or further, depending on how its components are combined.", "No shift counts as a value, since the structure is unstable as calculated.", "Its harmonic spectrum, by frozen waves, has a mode of 64i cm⁻¹ at q = (1/4, 1/4, 0), so the crystal may distort at 0 K, and all of this is for the undistorted structure.", "The remaining notes are on the crystal's structure and ground state.", "The crystal lies 286 meV per atom above another structure of this formula, a measured one (COD 4031692) in space group Fm-3m."]}, "run_times": {"this_property": ["r²SCAN+rVV10 relaxation in a fixed cell, 3 runs (2 atoms, 3,456 k-points, 1 step): 11 to 13 s each on 4 vCPUs (Intel Xeon), summing to 36 s.", "r²SCAN+rVV10 finite-difference Γ-point phonons with their ground state, 3 runs (2 atoms, 3,456 k-points): 10 to 21 s each on 16 vCPUs, summing to 46 s.", "Together these used 15 vCPU-minutes."]}}